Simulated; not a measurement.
{"formula": "MgZr2Zn2", "space_group": "Cmmm", "property": "electric field gradients and quadrupole couplings", "method": {"name": "r²SCAN", "program": "dft", "known_error": "In our tests on 74 crystals, 83 quadrupole couplings of various elements lay typically 10% from the measured ones, and within 25% four times in five, though small ones can be far off."}, "notes": ["The gradients are for atoms at rest. Vzz is the tensor's principal value of largest size. A coupling is the size of eQVzz/h, for the isotope's tabulated quadrupole moment Q (Stone, IAEA, INDC(NDS)-0833, 2021)."], "caution": "Some of these results are doubtful; see the notes after them.", "values": {"sites": {"Mg": {"Vzz_1e21_V_per_m2": -0.68, "asymmetry": 0.49, "isotope": "25Mg", "quadrupole_coupling_size_MHz": 3.29, "highest_NQR_line_MHz": 0.948}, "Zr": {"Vzz_1e21_V_per_m2": -9.15, "asymmetry": 0.16, "isotope": "91Zr", "quadrupole_coupling_size_MHz": 38.9, "highest_NQR_line_MHz": 11.6}, "Zn": {"Vzz_1e21_V_per_m2": 4.49, "asymmetry": 0.34, "Vzz_axis": "along c", "isotope": "67Zn", "quadrupole_coupling_size_MHz": 13.3, "highest_NQR_line_MHz": 3.89}}}, "structure": {"cell": {"a": 4.209, "b": 13.777, "c": 3.298}, "sites": [["Mg", "2a", 0, 0, 0], ["Zr", "4j", 0, 0.3737, 0.5], ["Zn", "4i", 0, 0.2001, 0]], "relaxed_in": "r²SCAN", "starting_structure": "a calculated one from the Alexandria database"}, "ground_state": {"method": "r²SCAN", "program": "dft", "energy_above_hull_meV_per_atom": 51, "magnetic_order": "none"}, "notes_on_the_results": {"notes": ["At Mg and Zr, a coarser mesh of k-points may change the gradient by up to a quarter, or by 0.04 × 10²¹ V/m² where it is small."]}, "run_times": {"this_property": ["r²SCAN single point with electric field gradients (5 atoms, 4,116 k-points): 14 s on 16 vCPUs (AMD EPYC).", "r²SCAN single point with electric field gradients (5 atoms, 1,950 k-points): 26 s on 4 vCPUs (AMD EPYC).", "Together these used 5.5 vCPU-minutes."]}}